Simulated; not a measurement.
{"formula": "ZrAg5", "space_group": "C2/m", "property": "relaxed structure and formation energy", "method": {"name": "r²SCAN", "program": "dft", "known_error": "On alloys and other crystals with few anions or none in our tests, it missed measured formation enthalpies by 0.05 eV per atom and volumes by 1.5% on average. Its competing phases and elements may have used any of our builds. Put on one zero, their energies agreed within 0.13 meV per atom in nine of ten, but about one magnetic run in fifty ended in another state."}, "notes": ["A learned potential took the relaxation's first steps, and DFT finished it. No distortion of lower symmetry was looked for, except any that an order of spins or orbitals brings, so the crystal may be unstable against one.", "The hull is built from a list of measured and predicted phases of these elements, in the same method. Most of those were relaxed by a learned potential and then loosely by DFT, which in a few left the potential's cell as it was.", "In our tests the cohesive energies of 22 transition metals missed by 0.4 eV per atom on average, and a compound carries its elements' errors in proportion.", "The states at the Fermi level are averaged over about 0.1 eV.", "A label such as Ag1 counts that element's sites, in the structure's order.", "The formation energy is relative to ω-Zr (lower in r²SCAN than its usual form) and fcc Ag."], "structure": {"cell": {"a": 9.819, "b": 2.928, "c": 8.345, "beta": 115.56}, "sites": [["Zr", "2a", 0, 0, 0], ["Ag", "2c", 0, 0, 0.5], ["Ag", "4i", 0.3302, 0, 0.1724], ["Ag", "4i", 0.334, 0, 0.6606]], "relaxed_in": "r²SCAN", "before_relaxation": {"source": "a calculated one from the Alexandria database", "space_group": "C2/m", "cell": {"a": 9.916, "b": 2.974, "c": 8.399, "beta": 115.61}, "sites": [["Zr", "2a", 0, 0, 0], ["Ag", "2c", 0, 0, 0.5], ["Ag", "4i", 0.3303, 0, 0.1714], ["Ag", "4i", 0.3343, 0, 0.662]]}}, "values": {"formation_energy_eV_per_atom": 0.016, "energy_above_hull_meV_per_atom": 57, "cohesive_energy_eV_per_atom": 3.32, "band_gap_eV": 0.0, "states_at_fermi_level_per_eV_per_atom": 0.46, "unenhanced_sommerfeld_coefficient_mJ_per_K2_per_mol_of_atoms": 1.09, "density_g_per_cm3": 9.67, "volume_Å3_per_atom": 18.04, "magnetic_order": "none", "dimensions_of_bonding": 3, "is_polar": false, "nearest_neighbours_Å": {"Ag–Ag": 2.87, "Zr–Ag": 2.92}, "neighbours": {"Zr": "10 Ag (2 at 2.92, 4 at 2.97 and 4 at 3.01 Å) and 2 Zr at 2.93 Å [cuboctahedron]", "Ag1": "12 Ag (8 at 2.91, 2 at 2.93 and 2 at 2.96 Å) [cuboctahedron]", "Ag2": "9 Ag at 2.91 to 3.00 Å and 3 Zr (1 at 2.92 and 2 at 3.01 Å) [cuboctahedron]", "Ag3": "10 Ag at 2.87 to 2.97 Å and 2 Zr at 2.97 Å [cuboctahedron]"}, "lowest_mixture_of_other_formulas": [{"formula": "Ag", "share_of_atoms": 0.667}, {"formula": "ZrAg", "space_group": "P4/nmm", "share_of_atoms": 0.333, "formation_energy_eV_per_atom": -0.123, "structure_is_from": "the Materials Project"}], "energy_above_that_mixture_meV_per_atom": 57}, "notes_on_the_results": {"notes": ["Another structure of this formula, one from Alexandria in space group P4/mmm, lies 9 meV per atom below the crystal. That structure has a formation energy of 0.007 eV per atom and 18.1 Å³ per atom, and is listed with 6 atoms in its primitive cell. On its own mesh of k-points, that structure's gap is zero in r²SCAN.", "No lower state came from starting with parallel or opposed spins."]}, "run_times": {"relaxation_and_ground_state": ["The learned potential PET-MAD, first guess at the structure, which DFT may not use (6 atoms): 10 s on 4 vCPUs (AMD EPYC).", "r²SCAN single point, 8 runs (6 atoms): from 12 s (288 k-points, light settings) to 39 s (800 k-points) on 4 vCPUs, summing to 3.0 min.", "r²SCAN single point, 4 runs (12 atoms, 144 k-points, spin-polarised, light settings): 7 to 21 s each on 16 vCPUs, summing to 58 s.", "r²SCAN relaxation (6 atoms, 400 k-points, 8 steps): 11 s on 16 vCPUs (Intel Xeon).", "r²SCAN single point with band energies (6 atoms, 432 k-points, bands at 571 k-points): 10 s on 16 vCPUs (Intel Xeon).", "Together these used 34 vCPU-minutes."]}}